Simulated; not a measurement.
{"reaction": "BiH2(hmds) → BiH2 + hmds", "what": "Loss of hmds from (bis(trimethylsilyl)amido)dihydridobismuth as a radical, in the gas", "ligands": {"hmds": "bis(trimethylsilyl)amido"}, "about": "Each species is calculated as one uncharged molecule in vacuum, in its lowest form found, whatever its form in a real solid, liquid or vapour. Molecules are chosen to fill series, and some have never been made.", "series": ["Loss of hmds from MH2(hmds) as a radical, in the gas", "Loss of X from BiH2X as a radical, in the gas", "Loss of hmds from Bi(hmds)Z2 as a radical, in the gas"], "method": {"program": "The DFT code, in Gaussian basis sets, with all electrons and scalar relativity (X2C).", "structures": "Shapes, conformers and spins were searched with the learned potential OrbMol-v2. The lowest few of each spin were then relaxed in PBE0-D3(BJ), which also gave the harmonic vibrations. That used x2c-TZVPPall on C and H, and the energies' basis on other atoms.", "energies": "Single points on those structures, each with a search for lower electronic states, in x2c-TZVPPall (quadruple zeta from K on) with added diffuse functions, and with no counterpoise correction. Open shells are unrestricted, and so is a singlet where that lowers it. Each species has the spin that is lowest in ωB97M-V, which is the main method. ωB97M(2) is a double hybrid.", "CCSD(T)": "On restricted Hartree–Fock orbitals, in x2c-TZVPPall, plus MP2's change on going to x2c-QZVPPall with added diffuse functions. Hf to Hg instead have cc-pwCVTZ-PP and cc-pwCVQZ-PP, with core potentials. The valence is correlated, with any shells just under it, and the rest is frozen. It isn't extrapolated to a complete basis.", "thermal_terms": "An ideal gas at 1 bar, of rigid rotors with PBE0-D3(BJ)'s unscaled harmonic vibrations. The entropy of modes under about 100 cm⁻¹ is damped by Grimme's formula. Only one conformer counts, so entropies and free energies of floppy molecules are rough. All the methods share these terms, and the spin–orbit shift.", "charges_and_bond_orders": "Intrinsic charges and spin populations come from the DFT code's own form of intrinsic atomic orbitals, and bond orders are Wiberg–Mayer indices in similar orbitals.", "spin_orbit_coupling": "Its shift is that of self-consistent two-component PBE0, in a triple-zeta basis with spin–orbit core potentials on heavy atoms. A light degenerate radical has its first-order lowering instead, and a free F, Cl or Br atom has its hydride's shift plus that lowering (an atom's from the DFT code's built-in PBE atom)."}, "check_against_measurements": "This reaction counts as unchecked, as the check had too few cases like it. On 36 measured main-group bond enthalpies (nearly all to H, halogens or alkyls, and none of them to Ga or In), ωB97M-V is off by a mean of 10 kJ/mol (3.1%), and passes the marks that were set beforehand.", "check_of_the_search": "Of 139 random reactions that were searched again, with 2.5 times the effort and other random starts, 0 of 263 species and 2 of 32 saddles came out over 4 kJ/mol lower. The largest fall in a barrier was 41 kJ/mol (13%). The reaction enthalpies moved by a mean of 0.1 kJ/mol (0.04%). That leaves out 1 whose repeat hadn't ended.", "products_less_reactants": {"enthalpy_at_298_K_kJ_per_mol": {"ωB97M-V": 238.1, "PBE0-D3(BJ)": 232.6, "r²SCAN-D4": 216.0, "ωB97M(2)": 249.1, "CCSD(T)": 247.7}, "agreement": "The 5 values agree on its sign. They span 33 kJ/mol, or 14% of ωB97M-V's.", "its_parts_kJ_per_mol": {"ωB97M-V electronic energy": 258.1, "spin–orbit shift": -9.5, "PBE0-D3(BJ) zero-point energy": -15.1, "heating to 298 K": 4.7}, "PBE0-D3(BJ)_entropy_at_298_K_J_per_mol_K": 195, "ωB97M-V_Gibbs_energy_at_1_bar_kJ_per_mol": {"298 K": 180, "500 K": 141, "700 K": 103}, "D3(BJ)_dispersion's_part_of_PBE0's_value_kJ_per_mol": 25.5}, "the_broken_bond_in_PBE0-D3(BJ)": {"ligand": "hmds", "distances_Å": {"Bi–N": 2.15}, "bond_order": 0.83, "relaxed_force_constant_N_per_m": 225, "ligand's_intrinsic_charge_e": -0.38, "ligand's_Bader_charge_e": -0.51, "electronic_energy_to_part_the_unrelaxed_fragments_kJ_per_mol": 262, "their_relaxation_afterwards_kJ_per_mol": {"the rest": 0, "the ligand": -11}}, "ceilings_on_the_rate": {"method": "A rough ceiling, as no path was searched: the equilibrium constant, times the rate at which the two products would rejoin if every collision of hard spheres 5 Å across did so, and at most kT/h. A barrier to rejoining, a change of spin or the need to line up makes the real rate lower, perhaps by powers of ten. It's the forward rate alone, in the high-pressure limit, so a small molecule at a reactor's pressure can be far slower, and a surface far faster. The rates aren't checked against measurements, and an error of 10 kJ/mol changes one 8-fold at 300 °C. The methods share their entropies, whose error can be tenfold too, and isn't in the spread.", "200 °C": {"log10_of_the_rate_per_s": {"ωB97M-V": -6.5, "PBE0-D3(BJ)": -5.9, "r²SCAN-D4": -4.1, "ωB97M(2)": -7.8, "CCSD(T)": -7.6}, "spread_across_methods_in_powers_of_ten": 3.7, "in_ωB97M-V": {"set_by": "the products' parting", "ΔH_kJ_per_mol": 237, "log10_of_the_prefactor_of_exp(−ΔH/RT)_per_s": 19.6}}, "300 °C": {"log10_of_the_rate_per_s": {"ωB97M-V": -2.0, "PBE0-D3(BJ)": -1.5, "r²SCAN-D4": 0.0, "ωB97M(2)": -3.0, "CCSD(T)": -2.9}, "spread_across_methods_in_powers_of_ten": 3.0, "in_ωB97M-V": {"set_by": "the products' parting", "ΔH_kJ_per_mol": 236, "log10_of_the_prefactor_of_exp(−ΔH/RT)_per_s": 19.5}}, "400 °C": {"log10_of_the_rate_per_s": {"ωB97M-V": 1.1, "PBE0-D3(BJ)": 1.6, "r²SCAN-D4": 2.8, "ωB97M(2)": 0.3, "CCSD(T)": 0.4}, "spread_across_methods_in_powers_of_ten": 2.6, "in_ωB97M-V": {"set_by": "the products' parting", "ΔH_kJ_per_mol": 235, "log10_of_the_prefactor_of_exp(−ΔH/RT)_per_s": 19.3}}}, "species": [{"species": "BiH2(hmds)", "name": "(bis(trimethylsilyl)amido)dihydridobismuth", "formula": "C6H20BiNSi2", "spin": "singlet", "starts_relaxed": {"by the learned potential": 32, "by DFT, until clearly higher": 2}, "in_PBE0-D3(BJ)": {"bonds_to_the_centre": [{"ligand": "H", "count": 2, "distances_Å": {"Bi–H": 1.798}, "bond_order": 0.95, "relaxed_force_constant_N_per_m": 187, "ligand's_intrinsic_charge_e": -0.13}, {"ligand": "hmds", "count": 1, "distances_Å": {"Bi–N": 2.15}, "bond_order": 0.83, "relaxed_force_constant_N_per_m": 225, "ligand's_intrinsic_charge_e": -0.38}], "angles_degrees": {"H–Bi–H": [89], "H–Bi–N": [94, 95]}, "centre's_charge_e": {"intrinsic": 0.63, "Bader": 1.11}, "dipole_moment_D": 1.29, "highest_filled_level_eV": -6.66, "orbital_gap_eV": 5.78, "zero_point_energy_kJ_per_mol": 634.0, "entropy_at_298_K_J_per_mol_K": 577, "strongest_harmonic_infrared_bands_[cm⁻¹,km/mol]": [[855, 143], [891, 355], [977, 461], [1270, 158], [1792, 492]], "atoms_Å": "Bi 0.000 0.000 0.000; H 1.673 -0.630 -0.191; H 0.676 1.531 0.655; C -2.730 -0.736 3.658; Si -1.873 -1.597 2.231; C -1.758 -3.435 2.592; C -2.994 -1.408 0.735; N -0.306 -0.916 1.921; Si 1.081 -1.186 2.939; C 1.998 -2.729 2.397; C 2.264 0.265 2.895; C 0.565 -1.395 4.732; H -2.805 0.338 3.467; H -3.744 -1.126 3.786; H -2.199 -0.870 4.601; H -1.330 -3.966 1.738; H -1.138 -3.654 3.463; H -2.751 -3.849 2.782; H -3.181 -0.365 0.469; H -2.612 -1.920 -0.151; H -3.961 -1.857 0.979; H 2.317 -2.648 1.355; H 2.891 -2.892 3.006; H 1.363 -3.612 2.485; H 3.041 0.108 3.649; H 1.753 1.202 3.129; H 2.757 0.381 1.930; H 0.110 -0.481 5.119; H 1.456 -1.602 5.330; H -0.135 -2.217 4.893"}}, {"species": "BiH2", "name": "bismuth dihydride", "formula": "H2Bi", "spin": "doublet", "⟨S²⟩_in_ωB97M-V": 0.753, "starts_relaxed": {"by the learned potential": 8, "by DFT, until clearly higher": 3}, "in_PBE0-D3(BJ)": {"bonds_to_the_centre": [{"ligand": "H", "count": 2, "distances_Å": {"Bi–H": 1.788}, "bond_order": 0.99, "relaxed_force_constant_N_per_m": 197, "ligand's_intrinsic_charge_e": -0.09}], "angles_degrees": {"H–Bi–H": [90]}, "centre's_charge_e": {"intrinsic": 0.19, "Bader": 0.57}, "centre's_intrinsic_spin_population": 1.06, "dipole_moment_D": 0.89, "highest_filled_level_eV": -6.08, "orbital_gap_eV": 3.09, "zero_point_energy_kJ_per_mol": 26.5, "entropy_at_298_K_J_per_mol_K": 243, "strongest_harmonic_infrared_bands_[cm⁻¹,km/mol]": [[773, 23], [1827, 461]], "atoms_Å": "Bi 0.000 0.000 0.000; H -1.733 -0.134 -0.418; H 0.311 -1.560 -0.816"}}, {"species": "hmds", "name": "bis(trimethylsilyl)aminyl radical", "formula": "C6H18NSi2", "smiles": "C[Si](C)(C)[N][Si](C)(C)C", "spin": "doublet", "⟨S²⟩_in_ωB97M-V": 0.754}], "run_times": ["search over shapes, conformers and spins, with the learned potential OrbMol-v2, 3 runs (3 to 30 atoms): 12 to 87 s each on 4 vCPUs (AMD EPYC, Intel Xeon).", "PBE0-D3(BJ) relaxations and vibrations, in the DFT code (30 atoms): 434 s on 16 vCPUs (AMD EPYC).", "single points in four functionals, with PBE0's charges and bond orders, in the DFT code (30 atoms): 190 s on 16 vCPUs (AMD EPYC).", "PBE0-D3(BJ) relaxations and vibrations, in the DFT code (3 atoms): 92 s on 4 vCPUs (AMD EPYC).", "single points in four functionals, with PBE0's charges and bond orders, in the DFT code (3 atoms): 35 s on 4 vCPUs (AMD EPYC).", "PBE0-D3(BJ) relaxations and vibrations, in the DFT code (27 atoms): 251 s on 8 vCPUs (AMD EPYC).", "single points in four functionals, with PBE0's charges and bond orders, in the DFT code (27 atoms): 218 s on 8 vCPUs (AMD EPYC).", "PBE0 single points without and with spin–orbit coupling, in the DFT code, 2 runs (27 to 30 atoms): 54 to 136 s each on 8 vCPUs (AMD EPYC).", "CCSD(T) in a triple-zeta basis, and MP2 in a quadruple-zeta one, in the DFT code, 2 runs (27 to 30 atoms): 45 to 80 s each on one H200.", "PBE0 single points without and with spin–orbit coupling, in the DFT code (3 atoms): 5 s on 4 vCPUs (AMD EPYC).", "CCSD(T) in a triple-zeta basis, and MP2 in a quadruple-zeta one, in the DFT code (3 atoms): 8 s on 4 vCPUs (AMD EPYC).", "PBE0-D3(BJ) single points of the two unrelaxed fragments, in the DFT code (27 atoms): 22 s on 8 vCPUs (AMD EPYC)."]}